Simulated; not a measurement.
{"formula": "Ag4Zn4Ga", "space_group": "I4/mmm", "property": "optical response and colour of a metal", "method": {"name": "r²SCAN", "program": "dft", "known_error": "In our tests on 21 metals, its reflectance near 633 nm missed the measured one by 4 percentage points in the median, but by 19 to 28 in copper, TiN and AuAl₂, and in an earlier test by 38 in VN."}, "notes": ["The spectrum is that of independent particles, without local fields or spin–orbit coupling. The free electrons' damping isn't calculated, but taken as 0.1 eV. The transitions between bands are smeared by 0.1 eV, and their lifetimes, which would smooth peaks and dips, are left out.", "A reflectance is a flat surface's at normal incidence, and the colour is that of its mirror reflection in daylight. They and ε are means over polarisations. The film is free-standing and has that mean ε, and the sunlight is AM1.5G. The sphere is far smaller than the wavelength, and a value for a range is a mean over photon energy.", "r²SCAN puts the filled d bands of Ag too high, so any transitions from them begin too low, in a true metal by some tenths of an eV.", "The lowest plasmon is taken as the first energy at which ε₁ rises through zero with an ε₂ under 2, or under 5 if that zero is sharp. The strongest peak of energy loss can lie far higher. Over 8 eV ε₁ often grazes zero, so the plasmon can be many eV wide, and another zero could have counted. Its energy hasn't been tested against measurement."], "structure": {"cell": {"a": 8.648, "c": 3.778}, "sites": [["Ag", "8h", 0.3342, 0.3342, 0], ["Zn", "8i", 0.3411, 0, 0], ["Ga", "2a", 0, 0, 0]], "relaxed_in": "r²SCAN", "starting_structure": "a calculated one from the Alexandria database"}, "values": {"unscreened_plasma_energy_of_free_electrons_eV": 7.93, "least_unscreened_plasma_energy_over_polarisations_eV": 7.29, "polarisation_of_plasmon_and_onset": "along c", "lowest_plasmon_eV": 9.74, "interband_onset_eV": null, "reflectance_percent": {"450 nm": 77, "550 nm": 77, "633 nm": 79, "650 nm": 79}, "permittivity_at_633_nm": {"ε1": -22, "ε2": 17}, "interband_ε2": {"0.5 eV": 70, "0.75 eV": 59, "1 eV": 44, "1.25 eV": 32, "1.5 eV": 26, "2 eV": 16, "3 eV": 7.0, "5 eV": 2.9}, "plasmonic_quality_−ε1/ε2_at_633_nm": 1.3, "colour_CIELAB": {"L*": 90, "a*": 0, "b*": 0, "C*": 0}, "sunlight_absorbed_by_an_opaque_piece_percent": 19, "daylight_through_a_10_nm_film_percent": 20, "width_of_hyperbolic_range_eV": 0.0, "absorption_of_a_small_sphere_in_water_um2_per_um3": {"400 to 700 nm": 11, "700 to 1350 nm": 2.0}, "mean_interband_ε2_from_800_to_2500_nm": 44}, "ground_state": {"method": "r²SCAN", "program": "dft", "energy_above_hull_meV_per_atom": 54, "magnetic_order": "none"}, "notes_on_the_results": {"notes": ["The free electrons' plasma energy is 7.93 eV (7.3 across c and 9.1 along c). The plasmon is given for light polarised along c, where the crystal conducts best. With the transitions between bands, the lowest plasmon lies at 9.74 eV, where that polarisation's ε₁ rises through zero and ε₂, with the free electrons' part, is 1.7.", "For light polarised along c, the ε₂ of the transitions between bands is already over 1 at 0.3 eV, the lowest energy that is looked at, so no onset is given. A clear window, in which it stays under 1 just above the plasmon, is looked for only where the plasmon lies under 5 eV.", "At 633 nm, depending on the polarisation, it reflects 77% across c and 81% along c, a contrast of 4 points.", "The absorption of a small sphere of it in water has no strong, clear peak between 0.5 and 5 eV, but rises to 172 μm² per μm³ by 5 eV. The sphere's plasmon needs ε₁ near −3.5 and a small ε₂."]}, "run_times": {"this_property": ["r²SCAN single point with independent-particle optics (9 atoms, 648 k-points, 113 bands, k·p interpolation between the k-points): 92 s on 4 vCPUs (AMD EPYC)."]}}